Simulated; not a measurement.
{"formula": "Mn2PdS4", "space_group": "Fd-3m", "property": "orbital make-up of the electronic states", "method": {"name": "r²SCAN, with Löwdin's projections of the states", "program": "our DFT code", "known_error": "In our tests on 61 crystals, our DFT code and VASP agreed within 0.05 eV on a centre and 1 point on a share nine times in ten, but another choice of orbitals often changes a share by 10 to 60% of itself, and typically moves a centre by 0.1 eV, or by 0.3 for an early metal's d and 0.7 for a metal's p."}, "notes": ["Our DFT code projects the states on free atoms' orbitals, made orthogonal by Löwdin's method, and our own script averages over energy, so counts and shares are approximate.", "A shell's centre is the mean energy of the middle 80% of its filled states, over all its element's atoms, and its marks are the means around their 10% and 90% points. Its count includes its share of the bonds, so a formally empty shell has one too.", "Energies are from the Fermi level, and states are counted down to −12 eV, or −17 for S 3p. A shell may have gaps between its marks, so its centre is a mean and needn't be a level. Weight in a distant band can pull a mark far out, and the centre too.", "Densities of states are of both spins, and are converged to about 5%, except beside narrow peaks and in dips. Those at the Fermi level are averaged over about 0.1 eV, so beside a steep edge they take in its tail.", "The rest of the states lies in shells that aren't named, such as most elements' outer s, or in no orbital, as between the atoms. Most metals' empty p shells aren't projected on, so their neighbours' counts and shares take in part of that weight.", "The remaining notes are on the crystal's structure and ground state.", "Without a U, r²SCAN can turn an insulating sulfide or selenide with moments into a metal, as r²SCAN did GaV₄S₈ in our tests, though most such metals had no gap in HSE06 either.", "r²SCAN can give a metal moments that are too large, or that the real one lacks, and can choose the wrong order."], "structure": {"origin_choice": 2, "cell": {"a": 9.98}, "sites": [["Mn", "16c", 0, 0, 0], ["Pd", "8b", 0.375, 0.375, 0.375], ["S", "32e", 0.2397, 0.2397, 0.2397]], "relaxed_in": "r²SCAN", "starting_structure": "a calculated one, made by putting other elements into a structure from the Materials Project or the Crystallography Open Database and relaxing it with the learned potential PET-OMat"}, "values": {"filled_shells": {"Mn 3d": {"electrons_per_atom": 5.3, "centre_eV": -3.79, "lower_mark_eV": -5.5, "upper_mark_eV": -1.7}, "Pd 4d": {"electrons_per_atom": 9.0, "centre_eV": -2.92, "lower_mark_eV": -5.4, "upper_mark_eV": -1.0}, "S 3p": {"electrons_per_atom": 4.6, "centre_eV": -4.16, "lower_mark_eV": -6.2, "upper_mark_eV": -1.4}}, "states_at_the_fermi_level_per_eV_per_atom": 0.32, "mean_states_per_eV_per_atom_in_ranges_from_the_fermi_level": {"−1.5 to 0 eV": 0.48, "−0.3 to 0 eV": 0.27, "0 to 0.3 eV": 0.41, "0 to 1.5 eV": 0.67}, "shares_at_the_fermi_level_percent": {"S 3p": 50, "Mn 3d": 24, "Pd 4d": 19, "the rest": 7}, "states_at_the_fermi_level_per_eV_per_atom_of_its_element": {"Mn 3d": 0.27, "Pd 4d": 0.43, "S 3p": 0.28}}, "ground_state": {"method": "r²SCAN", "program": "our DFT code", "energy_above_hull_meV_per_atom": 48, "magnetic_order": "ferrimagnetic"}, "notes_on_the_results": {"notes": ["Within 1.5 eV of the Fermi level the density of states, per eV and atom and averaged over about 0.1 eV, is highest (1.25) at the upper end of that range. Within 1.5 eV of the Fermi level it is lowest (0.25) at −0.25 eV."]}, "run_times": {"this_property": ["Our DFT code, r²SCAN single point with density of states (14 atoms, 6×6×6 k-mesh, 12×12×12 k-mesh for the density of states, spin-polarised): 30 s on 16 vCPUs (AMD EPYC)."]}}